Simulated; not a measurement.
{"formula": "Rb4OsO4", "space_group": "C2/m", "property": "effective masses", "method": {"name": "r²SCAN without spin–orbit coupling or phonons, as the bare bands' conductivity masses, averaged over each edge's carriers at 300 K", "program": "The DFT code and BoltzTraP2 26.3.1"}, "notes": ["A carrier's mass is the harmonic mean over directions.", "The distance to the next band is the least at one k-point, among the states within 0.1 eV of the edge.", "The masses are averaged over magnetic domains.", "Spin–orbit coupling on its heavy atoms can change the masses markedly.", "The moments are held in their order, which a real crystal may have lost at 300 K. Another order, even of nearly the same energy, can halve or double a heavy mass.", "The remaining notes are on the crystal's structure and ground state.", "The magnetic orders were compared without spin–orbit coupling, which is strong on Os, and can change which is lowest.", "r²SCAN can choose the wrong magnetic order, or give one to a crystal that really has none."], "caution": "Some of these results are doubtful; see the notes after them.", "values": {"electron_mass_mₑ": 12, "electron_masses_by_direction_mₑ": {"at 5° from a": 8.3, "along b": 9.3, "at 5° from the normal to the ab plane": 39}, "electron_density_of_states_mass_mₑ": 9.1, "effective_density_of_conduction_states_at_300_K_per_cm3": 6.9e+20, "distance_to_the_next_conduction_band_of_its_spin_eV": 0.56, "hole_mass_mₑ": 33, "hole_masses_by_direction_mₑ": {"at 5° from [101]": 29, "along b": 33, "at 19° from [10−1]": 39}, "hole_density_of_states_mass_mₑ": 14, "effective_density_of_valence_states_at_300_K_per_cm3": 1.4e+21, "distance_to_the_next_valence_band_of_its_spin_eV": 0.0}, "structure": {"cell": {"a": 9.755, "b": 6.486, "c": 6.407, "beta": 107.14}, "sites": [["Rb", "4i", 0.1909, 0, 0.5871], ["Rb", "4i", 0.3778, 0, 0.1424], ["Os", "2a", 0, 0, 0], ["O", "8j", 0.1047, 0.2063, 0.1912]], "relaxed_in": "r²SCAN", "starting_structure": "a calculated one, made by putting other elements into a structure from the Materials Project or the Crystallography Open Database and relaxing it with the learned potential PET-OMat"}, "ground_state": {"method": "r²SCAN", "program": "dft", "energy_above_hull_meV_per_atom": 0, "magnetic_order": "antiferromagnetic"}, "notes_on_the_results": {"notes": ["The gap of these bands, 0.92 eV, is well under HSE06's, 2.12, so their edges may be other states than the real ones, or have other shapes.", "The magnetic cell is twice as large as the crystal's primitive cell. That folds the bands, so the next band can be the same one, brought from another wavevector.", "A check of the slopes at some points suggests that the interpolation makes the holes about 13% too heavy.", "The remaining notes are on the crystal's structure and ground state.", "Without a U, the gap in r²SCAN of a compound with moments on an open d shell can be several times too narrow."], "on_the_method": {"known_error": "We have no test on magnets or on bands as narrow as its electrons' and holes', whose masses depend strongly on the functional, and whose real carriers often hop as small polarons."}}, "run_times": {"this_property": ["r²SCAN single point with band energies, 5 runs (18 atoms, 96 k-points, spin-polarised): from 22 s (bands at 1 k-point) to 95 s (bands at 320 k-points) on 16 vCPUs (Intel Xeon), summing to 4.5 min.", "BoltzTraP2, band interpolation and Boltzmann transport (18 atoms, 6 bands, 221 irreducible k-points): 5 s on 4 vCPUs (AMD EPYC).", "Together these used 72 vCPU-minutes."]}}